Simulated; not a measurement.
{"material": "amorphous SiO₂/largely crystalline HfO₂ with an oxide layer of 75% Ti and 25% W", "family": "dipole layers between amorphous silica and largely crystalline hafnia", "design": {"dopant": "W", "codopant": "Ti", "share": 75}, "added_cations_1e14_per_cm2": {"Ti": 5.44, "W": 1.81}, "method": "Learned potentials made this structure. NEP89 quenched the two films, and PET-MAD relaxed them, and then, with every mass set to 25 u, melted the middle of the stack at 5000 K, held it at 3200 K for 4.5 ps, cooled it to 1400 K in 9 ps and then to 100 K, and relaxed it. r²SCAN at 500 eV (PAW, Γ point, dipole correction) then relaxed it for up to 12 steps, towards 0.12 eV/Å. Atoms tagged 0 stayed where the potentials put them, and those tagged 2 moved as one body. The undoped stacks' and crystalline oxides' values were calculated beforehand in the DFT code, with the same PAW files. A threshold shift is the vacuum step of a blank, which is the same stack with a layer of HfO₂, less this stack's.", "check_against_measurements": "This method missed its check: for six elements, differences between mean shifts were 0.32 V off, where 0.25 was allowed and predicting no change gives 0.44. That supports a large change's direction, and not its size. The other quantities are unchecked. Measured with Ti alone, in other stacks: about +0.25 V for 1 nm of its oxide (Maeng et al., Applied Physics Letters 96, 082905, 2010). No measured shift was compared for W.", "limits": "There is no silicon channel, gate metal or fixed charge, and the layer was put at the interface by hand. The potentials have no explicit long-range electrostatics. PET-MAD's energies favour large dipoles more than r²SCAN's do, so it probably exaggerates differences between layers. The slab's free faces can set its gap. The melt's height is fixed by an assumed volume for each oxide, which the added thickness mostly repeats.", "note": "This is one small glass. Its step scatters from glass to glass by 0.6 to 1.2 V, depending on the layer, so only the mean of many is a prediction. A state's shares are as the DFT code divides it among the atoms, and another division would give other shares.", "zero_of_the_shifts": "The blank only adds HfO₂ to HfO₂, which should shift nothing, yet its vacuum step lies 0.26 ± 0.05 V from that of the stack with no layer, for an unknown cause. So the zero of these shifts is unsure by about that much, and those from the blank were mostly more negative than the measured ones. This layer's mean shift is negative from the blank and positive from the stack with no layer, so the calculation doesn't show which way it moves a threshold.", "threshold_shift_of_all_cells_V": {"mean": -0.244, "standard_error": 0.078, "cells": 125, "mean_from_the_stack_with_no_layer": 0.011}, "r2SCAN": {"vacuum_step_hafnia_less_silica_eV": -1.354, "slab_gap_eV": 2.778, "highest_filled_state_shares": {"Si": 0.0, "O": 0.95, "Hf": 0.05, "Ti": 0.0, "W": 0.0}, "lowest_empty_state_shares": {"Si": 0.02, "O": 0.32, "Hf": 0.03, "Ti": 0.17, "W": 0.47}, "threshold_shift_V": -0.251, "largest_force_left_eV_per_angstrom": 0.113, "dopants": {"Ti": {"effective_coordination_number": 4.05, "oxygen_bond_angstrom": 1.849, "share_of_its_oxygens_on_Si": 0.39, "share_of_its_oxygens_on_Hf": 0.57}, "W": {"effective_coordination_number": 4.62, "oxygen_bond_angstrom": 1.854, "share_of_its_oxygens_on_Si": 0.2, "share_of_its_oxygens_on_Hf": 0.7}}, "Si_O_Si_bridges": 42, "oxygens_on_one_Si": 12, "O_O_bonds": 0}, "structure_from_the_learned_potentials": {"cell_angstrom": [10.5, 10.5, 29.0], "elements": "Si Si O O Si O O Si O Si Si Si O O O O Si Si O O O O Si O O O O O Si O Si O O O O O Si O Si O Si O O O O O O O O O Si O Si Si Si Si O Si O O O O O Si Si O O O O O O Si O Hf O Hf O O O O O O O O O Hf O Hf Hf O O O O O O Hf Hf O Hf Hf O O O O O O Hf Hf O Hf Hf Hf O O Hf O Hf O O Hf O Hf O O Hf Hf O Hf O O O O O O Hf O O O O Hf O Hf O O O O Ti Ti O O O Ti O Ti O Ti O O O O O W O O W O O Ti O O", "tags": "01100001000110100010110101011010010101101011100000010111000111101101010122212111112121121221121211112112222111212221222222221211222111221122111111111111111111111111111111", "positions_angstrom": [[4.136, 7.156, 6.212], [6.947, 9.482, 11.329], [8.551, 7.068, 11.735], [8.192, 3.64, 8.53], [0.783, 10.255, 5.864], [3.46, 0.611, 8.896], [5.888, 6.121, 8.431], [2.768, 6.379, 10.602], [10.328, 5.417, 7.809], [1.398, 2.364, 6.358], [1.23, 7.497, 5.783], [6.966, 6.646, 11.565], [8.431, 9.462, 10.699], [1.045, 3.868, 5.934], [2.527, 2.498, 10.122], [9.166, 0.664, 8.729], [3.33, 0.616, 7.289], [4.938, 7.411, 8.828], [5.321, 2.9, 14.945], [4.761, 0.127, 6.75], [7.424, 2.692, 10.91], [6.347, 8.014, 10.872], [5.347, 4.935, 7.409], [2.97, 10.306, 11.315], [4.253, 4.158, 8.318], [2.566, 7.757, 17.368], [7.31, 9.97, 6.965], [1.43, 6.443, 9.678], [9.36, 8.157, 10.816], [4.71, 5.647, 6.093], [7.937, 4.064, 10.18], [0.608, 2.029, 7.739], [0.932, 1.259, 5.229], [1.081, 0.289, 9.681], [3.703, 7.352, 7.771], [3.278, 4.845, 10.703], [5.804, 9.42, 7.033], [4.978, 2.724, 10.484], [10.163, 1.817, 12.116], [8.168, 1.87, 6.584], [0.023, 1.376, 9.14], [9.794, 10.191, 6.46], [4.288, 8.427, 14.466], [6.203, 0.296, 10.74], [10.292, 5.645, 13.472], [0.265, 6.257, 5.34], [1.03, 7.616, 7.413], [5.348, 8.243, 5.965], [2.071, 10.156, 6.882], [5.714, 8.797, 8.537], [7.937, 3.423, 6.957], [10.212, 2.173, 10.528], [8.584, 0.428, 7.207], [2.534, 0.838, 10.15], [3.763, 3.57, 9.826], [9.334, 4.561, 12.719], [6.418, 3.913, 6.78], [10.377, 4.962, 6.247], [2.784, 7.264, 5.355], [4.077, 7.229, 10.165], [7.868, 4.484, 13.47], [9.219, 4.59, 11.061], [8.21, 9.599, 15.532], [0.256, 6.779, 8.578], [6.083, 1.838, 11.251], [6.876, 5.287, 10.645], [2.973, 2.084, 6.659], [9.558, 7.531, 9.322], [0.846, 8.879, 5.013], [10.084, 3.159, 12.983], [8.918, 4.305, 6.002], [5.108, 1.399, 14.339], [3.634, 0.291, 23.923], [10.254, 7.288, 22.459], [6.12, 2.039, 22.159], [7.982, 5.212, 20.065], [6.118, 5.538, 22.167], [7.778, 7.189, 20.24], [2.324, 6.357, 15.24], [3.295, 1.955, 18.62], [1.673, 10.252, 16.1], [3.404, 7.222, 20.036], [0.868, 9.037, 22.167], [3.83, 4.884, 17.853], [0.866, 5.539, 22.173], [10.077, 9.696, 16.476], [5.002, 9.603, 17.693], [2.341, 2.039, 23.551], [1.748, 8.15, 19.315], [8.882, 3.787, 23.928], [8.843, 2.044, 21.964], [1.816, 9.35, 13.728], [2.449, 7.166, 11.992], [3.596, 2.046, 21.967], [7.771, 10.454, 19.659], [10.253, 3.789, 22.456], [1.62, 1.721, 19.855], [7.977, 2.102, 14.928], [0.266, 4.404, 18.684], [8.816, 1.608, 19.429], [6.118, 9.038, 22.164], [7.884, 8.446, 17.806], [0.262, 2.337, 18.511], [3.594, 9.037, 21.971], [3.632, 3.788, 23.926], [8.84, 5.538, 21.971], [2.34, 5.537, 23.556], [2.505, 8.378, 15.387], [0.048, 9.029, 18.313], [8.861, 8.707, 19.732], [2.34, 9.037, 23.555], [6.985, 10.258, 17.127], [8.882, 0.291, 23.918], [8.881, 7.288, 23.929], [7.589, 9.037, 23.552], [8.924, 0.848, 12.543], [10.257, 0.289, 22.451], [6.441, 3.787, 23.977], [3.591, 5.538, 21.969], [7.591, 2.039, 23.548], [3.631, 7.288, 23.924], [5.006, 0.289, 22.453], [6.443, 0.29, 23.977], [1.191, 3.787, 23.983], [3.28, 5.236, 19.916], [7.589, 5.537, 23.554], [9.688, 3.905, 20.335], [5.693, 3.664, 18.323], [1.194, 0.29, 23.977], [1.191, 7.29, 23.987], [6.441, 7.289, 23.98], [8.753, 0.731, 17.496], [5.069, 0.292, 20.303], [10.414, 0.544, 20.325], [5.003, 3.788, 22.452], [8.843, 9.035, 21.969], [7.421, 3.18, 19.309], [6.436, 5.568, 18.691], [0.869, 2.04, 22.164], [5.004, 7.286, 22.453], [2.575, 10.174, 19.311], [7.512, 6.441, 17.151], [0.062, 7.578, 20.358], [4.866, 3.962, 20.193], [6.842, 4.384, 16.551], [0.247, 8.643, 11.451], [0.084, 6.126, 15.214], [1.927, 8.912, 12.012], [6.976, 9.456, 13.003], [6.409, 7.363, 15.761], [0.306, 7.98, 15.556], [2.468, 5.855, 17.015], [0.817, 4.956, 16.683], [8.203, 0.454, 14.181], [10.164, 0.47, 14.811], [7.025, 3.625, 14.895], [6.058, 0.319, 15.163], [1.065, 1.159, 12.699], [6.21, 6.668, 13.01], [8.95, 6.038, 15.812], [1.585, 5.977, 18.813], [1.593, 0.942, 14.524], [1.839, 3.75, 20.036], [1.488, 2.482, 15.208], [4.308, 0.396, 18.761], [9.089, 5.56, 18.428], [3.526, 0.967, 14.314], [6.002, 8.085, 14.179], [5.736, 1.514, 17.9], [5.764, 1.632, 12.839]]}, "structure_after_r2SCAN": {"cell_angstrom": [10.5, 10.5, 29.0], "elements": "Si Si O O Si O O Si O Si Si Si O O O O Si Si O O O O Si O O O O O Si O Si O O O O O Si O Si O Si O O O O O O O O O Si O Si Si Si Si O Si O O O O O Si Si O O O O O O Si O Hf O Hf O O O O O O O O O Hf O Hf Hf O O O O O O Hf Hf O Hf Hf O O O O O O Hf Hf O Hf Hf Hf O O Hf O Hf O O Hf O Hf O O Hf Hf O Hf O O O O O O Hf O O O O Hf O Hf O O O O Ti Ti O O O Ti O Ti O Ti O O O O O W O O W O O Ti O O", "tags": "01100001000110100010110101011010010101101011100000010111000111101101010122212111112121121221121211112112222111212221222222221211222111221122111111111111111111111111111111", "positions_angstrom": [[4.136, 7.156, 6.212], [6.991, 9.532, 11.232], [8.588, 7.118, 11.73], [8.192, 3.64, 8.53], [0.783, 10.255, 5.864], [3.46, 0.611, 8.896], [5.888, 6.121, 8.431], [2.774, 6.391, 10.608], [10.328, 5.417, 7.809], [1.398, 2.364, 6.358], [1.23, 7.497, 5.783], [7.008, 6.687, 11.538], [8.47, 9.483, 10.613], [1.045, 3.868, 5.934], [2.582, 2.518, 10.143], [9.166, 0.664, 8.729], [3.33, 0.616, 7.289], [4.938, 7.411, 8.828], [5.456, 3.028, 14.822], [4.761, 0.127, 6.75], [7.513, 2.758, 10.893], [6.383, 8.049, 10.834], [5.347, 4.935, 7.409], [3.058, 10.317, 11.27], [4.253, 4.158, 8.318], [2.812, 7.867, 17.154], [7.31, 9.97, 6.965], [1.438, 6.458, 9.681], [9.393, 8.184, 10.782], [4.71, 5.647, 6.093], [7.994, 4.124, 10.141], [0.608, 2.029, 7.739], [0.932, 1.259, 5.229], [1.085, 0.327, 9.722], [3.703, 7.352, 7.771], [3.304, 4.866, 10.704], [5.804, 9.42, 7.033], [5.05, 2.778, 10.438], [10.292, 1.95, 12.011], [8.168, 1.87, 6.584], [0.026, 1.386, 9.122], [9.794, 10.191, 6.46], [4.445, 8.603, 14.312], [6.271, 0.357, 10.632], [10.49, 5.773, 13.26], [0.265, 6.257, 5.34], [1.03, 7.616, 7.413], [5.348, 8.243, 5.965], [2.071, 10.156, 6.882], [5.714, 8.797, 8.537], [7.937, 3.423, 6.957], [10.273, 2.309, 10.427], [8.584, 0.428, 7.207], [2.557, 0.867, 10.156], [3.795, 3.595, 9.828], [9.472, 4.71, 12.568], [6.418, 3.913, 6.78], [10.377, 4.962, 6.247], [2.784, 7.264, 5.355], [4.076, 7.258, 10.166], [8.007, 4.666, 13.304], [9.317, 4.697, 10.916], [8.397, 9.715, 15.308], [0.256, 6.779, 8.578], [6.172, 1.892, 11.165], [6.929, 5.333, 10.617], [2.973, 2.084, 6.659], [9.552, 7.531, 9.298], [0.846, 8.879, 5.013], [10.165, 3.286, 12.872], [8.918, 4.305, 6.002], [5.248, 1.515, 14.248], [3.98, 0.364, 23.647], [10.6, 7.361, 22.184], [6.466, 2.112, 21.883], [8.259, 5.288, 19.821], [6.464, 5.611, 21.891], [8.054, 7.275, 19.958], [2.542, 6.503, 15.012], [3.58, 2.055, 18.355], [1.842, 10.392, 15.952], [3.671, 7.302, 19.778], [1.215, 9.11, 21.891], [4.083, 4.986, 17.583], [1.213, 5.612, 21.897], [10.255, 9.81, 16.303], [5.264, 9.668, 17.488], [2.687, 2.112, 23.275], [2.02, 8.249, 19.086], [9.229, 3.86, 23.652], [9.19, 2.117, 21.688], [1.905, 9.482, 13.591], [2.472, 7.179, 11.999], [3.942, 2.119, 21.691], [8.084, 10.559, 19.481], [10.6, 3.862, 22.18], [1.899, 1.825, 19.57], [8.119, 2.244, 14.735], [0.53, 4.495, 18.415], [9.103, 1.718, 19.222], [6.465, 9.111, 21.888], [8.23, 8.575, 17.56], [0.538, 2.436, 18.23], [3.941, 9.11, 21.695], [3.978, 3.861, 23.65], [9.187, 5.611, 21.695], [2.686, 5.61, 23.28], [2.671, 8.516, 15.211], [0.331, 9.145, 18.105], [9.158, 8.799, 19.498], [2.686, 9.11, 23.279], [7.203, 10.367, 16.92], [9.229, 0.364, 23.642], [9.227, 7.361, 23.654], [7.935, 9.11, 23.276], [9.094, 0.918, 12.391], [10.603, 0.362, 22.175], [6.788, 3.86, 23.701], [3.938, 5.611, 21.694], [7.937, 2.112, 23.272], [3.977, 7.361, 23.648], [5.353, 0.362, 22.177], [6.79, 0.363, 23.701], [1.538, 3.86, 23.707], [3.554, 5.321, 19.654], [7.935, 5.61, 23.278], [9.958, 3.953, 20.063], [5.96, 3.744, 18.076], [1.54, 0.362, 23.702], [1.537, 7.364, 23.711], [6.787, 7.362, 23.704], [8.981, 0.835, 17.277], [5.37, 0.365, 20.05], [10.732, 0.64, 20.063], [5.349, 3.861, 22.176], [9.189, 9.108, 21.693], [7.689, 3.267, 19.049], [6.687, 5.654, 18.478], [1.215, 2.113, 21.888], [5.35, 7.359, 22.178], [2.854, 10.272, 19.078], [7.76, 6.581, 16.974], [0.345, 7.626, 20.103], [5.145, 4.042, 19.927], [7.078, 4.514, 16.341], [0.278, 8.665, 11.408], [0.286, 6.258, 15.006], [1.983, 8.937, 11.916], [7.066, 9.552, 12.892], [6.575, 7.529, 15.666], [0.492, 8.095, 15.386], [2.706, 5.965, 16.769], [1.037, 5.084, 16.435], [8.343, 0.588, 14.015], [10.335, 0.628, 14.657], [7.163, 3.767, 14.699], [6.22, 0.453, 15.053], [1.224, 1.34, 12.559], [6.249, 6.714, 12.974], [9.145, 6.165, 15.586], [1.851, 6.065, 18.563], [1.732, 1.084, 14.389], [2.104, 3.845, 19.78], [1.651, 2.638, 15.048], [4.574, 0.482, 18.526], [9.353, 5.646, 18.187], [3.673, 1.073, 14.194], [6.141, 8.193, 14.068], [6.015, 1.588, 17.678], [5.904, 1.692, 12.752]]}, "run_times": ["melt and quench of 2 cells with the learned potential PET-MAD, 64 runs (170 atoms): 3,708 to 6,446 s each on 4 vCPUs (AMD EPYC).", "r²SCAN relaxation, 128 runs (170 atoms): 111 to 1,023 s each on 16 vCPUs (AMD EPYC, Intel Xeon).", "HSE06 single point, 4 runs (170 atoms): 633 to 946 s each on 16 vCPUs (AMD EPYC, Intel Xeon)."]}